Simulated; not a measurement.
{"formula": "Al2SbAs", "space_group": "P-4m2", "property": "a dopant's or impurity's charge states, levels and formation energy", "of": {"defect": "interstitial Si"}, "series": ["Guests between the atoms in Al2SbAs (P-4m2)", "Si between the atoms in different crystals"], "results": {"r²SCAN+rVV10": {"method": {"name": "r²SCAN+rVV10 supercell at one k-point, searched from several starting structures in PBEsol, corrected for its size, and set against HSE06's band edges, with the energies of the states that are stable or nearly so from a larger supercell of 96 atoms at four k-points", "program": "VASP 6.6.1 for the supercells and the alignment of the band edges, and our DFT code for the host's permittivities, gap in HSE06 and competing phases, with our own scripts for the search, the relaxations and the size correction", "known_error": "As it's run here, against 10 measured levels of interstitials (all in Si or Ge), this method was 0.08 eV off on average, or 7% of the gap (18% at worst), where guessing mid-gap is 27% off. Any that it didn't find in the gap (2) count as at its edge. That passed our mark. The tests of the method as it's run here weren't blind: the calculation, and our rules for which values count, were refined after results on those cases had been seen, though nothing was fitted to them. Formation energies were checked only for 8 interstitial 3d metals in Si, and were 0.43 eV (16%) from measured ones on average, and mostly too low.", "formation_energies": "They are VASP's, all lowered by 0.02 eV, which is our DFT code's difference from it on single points at a charge of +2, each with its own elements. That is because VASP's PAW files here are lighter."}, "values": {"host_band_gap_in_HSE06_eV": 1.33, "stable_charges": [2, 0], "further_charges_may_be_stable": true, "transition_levels": [{"charges": "+2/0", "above_valence_band_eV": 0.92, "below_conduction_band_eV": 0.42}], "formation_energy_with_fermi_level_at_valence_band_top_eV": {"+3": 2.2, "+2": 1.48, "+1": 2.4, "0": 3.31}, "formation_energy_with_fermi_level_in_mid_gap_eV": 2.81, "growth_for_these_energies": {"favours_the_defect": "most", "chemical_potentials_from_elements_at_0_K_eV": {"Si": 0.0}, "in_equilibrium_with": ["elemental Si"]}, "capture_of_a_carrier": {"check_of_the_relaxation_energy": {"method": "r²SCAN+rVV10 in VASP, on its own structures, corrected for each cell's size", "in_the_first_supercell_at_one_k_point_eV": 0.8, "in_96_atoms_with_four_k_points_eV": 0.61, "note": "If the defect's level is nearly degenerate, those four can hide a real Jahn–Teller distortion, and that cell's value may itself be too low."}, "charge_before": 0, "captures": "hole", "zero_phonon_line_eV": 0.9, "relaxation_energy_eV": 0.8, "mean_phonon_energy_meV": null, "huang_rhys_factor": null, "classical_barrier_to_nonradiative_capture_eV": null, "emission_peak_if_radiative_eV": null, "emission_width_at_300_K_eV": null}}, "bader_charges": {"method": "Bader's partition of r²SCAN+rVV10's density in our DFT code, on VASP's structures and spins, in units of e. They are usually much smaller than formal charges.", "by_the_cell's_charge": {"+2": {"guest": 0.11, "nearest_neighbours": [{"element": "Al", "count": 4, "mean_charge": 1.94, "in_the_perfect_crystal": 1.99}, {"element": "Sb", "count": 4, "mean_charge": -1.67, "in_the_perfect_crystal": -1.91}, {"element": "As", "count": 2, "mean_charge": -1.88, "in_the_perfect_crystal": -2.06}]}, "0": {"guest": -0.69, "nearest_neighbours": [{"element": "Al", "count": 3, "mean_charge": 1.97, "in_the_perfect_crystal": 1.98}, {"element": "Sb", "count": 1, "mean_charge": -1.61, "in_the_perfect_crystal": -1.91}, {"element": "As", "count": 1, "mean_charge": -1.75, "in_the_perfect_crystal": -2.06}]}}}, "second_code": {"method": "Our DFT code repeated the stable states in r²SCAN+rVV10 as single points on VASP's structures and spins, with its own PAW files and its own energies of the elements. It then searched each for a lower electronic state, with the spin free and the atoms held. The structures, the band edges, any change in a larger supercell and any hydrogen-like estimate are taken from the first calculation, so those aren't checked.", "levels_above_valence_band": {"(+2/0)": {"VASP_eV": 0.92, "dft_eV": 0.92, "difference_as_percent_of_the_gap": 0.5}}, "formation_energy_from_the_elements_in_mid_gap": {"VASP_eV": 2.83, "dft_eV": 2.81, "difference_as_percent": -0.7}, "search_by_charge": {"+2": "It found no state more than 0.05 eV lower.", "0": "It found no state more than 0.05 eV lower."}}, "g0w0": {"method": "Our DFT code ran G₀W₀ from r²SCAN, without spin–orbit coupling, on the host's own cell, with a k-mesh of 4×4×3, and on the defect's closed shells, with the supercell's 48 sites and one k-point. A closed shell's quasiparticle gives the level with the atoms held, and our own code corrects that for the cell's size, taking its charge as a point. VASP's energy of the relaxation that follows is added where an electron leaves, and subtracted where one arrives. A level that takes several electrons at once is the mean of its steps. These levels weren't converged in the cell's size or checked against measurements, and a d or f level can depend strongly on the functional from which G₀W₀ starts.", "host's_gap_eV": 1.6, "levels": {"(+2/0)": {"r²SCAN+rVV10's_level_as_percent_of_HSE06's_gap": 69, "G₀W₀'s_level_above_its_valence_band_eV": 1.0, "as_percent_of_its_gap": 62, "steps": [{"from_charge": 2, "to_charge": 1, "G₀W₀'s_level_with_the_atoms_held_eV": 1.26, "r²SCAN+rVV10's_relaxation_energy_eV": 0.36, "change_in_a_larger_supercell_eV": 0.12}, {"from_charge": 0, "to_charge": 1, "G₀W₀'s_level_with_the_atoms_held_eV": 0.37, "r²SCAN+rVV10's_relaxation_energy_eV": 0.8, "change_in_a_larger_supercell_eV": -0.2}]}}}}, "HSE06": {"method": {"name": "HSE06 supercell at one k-point, with the atoms relaxed from where r²SCAN+rVV10 left them after a search in PBEsol, and corrected for its size, with r²SCAN+rVV10's changes of energy in a larger supercell of 96 atoms at four k-points", "program": "Our DFT code, after the semilocal runs in VASP 6.6.1, with our own scripts for the search, the relaxations and the size correction", "known_error": "As it's run here, against 9 measured levels of interstitials (all in Si or Ge), this method was 0.13 eV off on average, or 12% of the gap (28% at worst), where guessing mid-gap is 26% off. Any that it didn't find in the gap (2) count as at its edge. That missed our pass mark, since it lacked over a fifth of the levels. It gave no value for 1 more. The tests of the method as it's run here weren't blind: the calculation, and our rules for which values count, were refined after results on those cases had been seen, though nothing was fitted to them."}, "values": {"host_band_gap_eV": 1.34, "stable_charges": [2, 0], "further_charges_may_be_stable": true, "transition_levels": [{"charges": "+2/0", "above_valence_band_eV": 0.9, "below_conduction_band_eV": 0.44}]}}, "DD-RSH-CAM": {"method": {"name": "DD-RSH-CAM supercell at one k-point, with the atoms relaxed from where r²SCAN+rVV10 left them after a search in PBEsol, and corrected for its size, with r²SCAN+rVV10's changes of energy in a larger supercell of 96 atoms at four k-points", "program": "Our DFT code, after the semilocal runs in VASP 6.6.1, with our own scripts for the search, the relaxations and the size correction", "known_error": "As it's run here, against 9 measured levels of interstitials (all in Si or Ge), this method was 0.23 eV off on average, or 20% of the gap (54% at worst), and mostly too high, where guessing mid-gap is 26% off. Any that it didn't find in the gap (2) count as at its edge. That missed our pass mark, since it lacked over a fifth of the levels. It gave no value for 1 more. The tests of the method as it's run here weren't blind: the calculation, and our rules for which values count, were refined after results on those cases had been seen, though nothing was fitted to them."}, "values": {"host_band_gap_eV": 1.42, "stable_charges": [2, 0], "further_charges_may_be_stable": true, "transition_levels": [{"charges": "+2/0", "above_valence_band_eV": 0.97, "below_conduction_band_eV": 0.45}]}}}, "agreement": "The functionals r²SCAN+rVV10, HSE06 and DD-RSH-CAM agree that this defect can turn positive (a donor level), and that it is stable at a charge of +2 and 0. A level counts here however deep it is, and needn't dope the crystal. Further charges may be stable in each. The one level that can be compared is (+2/0): r²SCAN+rVV10, HSE06 and DD-RSH-CAM put it 69%, 67% and 68% of the way up their gaps, and differ by 2% of the gap. These results aren't independent: the hybrids start from r²SCAN+rVV10's structures and spins, or from each other's, and try no other charge, and r²SCAN+rVV10 takes HSE06's band edges.", "formation_energy_from_the_elements_in_mid_gap": {"about": "The guest comes from its element at 0 K, and any atom that it replaces returns to its own, so no compound limits their chemical potentials. The Fermi level is in the middle of HSE06's gap, and each method has its own lowest charge there. The elements have r²SCAN's structures and magnetic orders in each method, but for weak moments and moves worth under 0.05 eV, and any change that r²SCAN found in a larger supercell is added in each. Unless it's noted otherwise, the r²SCAN and rev-vdW-DF2 values are VASP's, shifted by our DFT code's difference from it on single points in r²SCAN. The HSE06 value comes from the same code and supercells as its levels, with no dispersion forces. The rev-vdW-DF2 value comes from single points in VASP on r²SCAN's structures and spins, at each charge within 0.5 eV of the lowest in r²SCAN. HSE06's and rev-vdW-DF2's formation energies haven't been checked against measurements.", "r²SCAN+rVV10": {"program": "VASP, shifted towards our DFT code", "charge": 2, "energy_eV": 2.81}, "HSE06": {"program": "our DFT code", "charge": 2, "energy_eV": 2.91, "by_charge_with_fermi_level_at_valence_band_top_eV": {"+2": 1.57, "0": 3.36}}, "rev-vdW-DF2": {"program": "VASP, shifted towards our DFT code", "charge": 2, "energy_eV": 2.44}, "agreement": {"on_the_sign": "they agree", "spread_eV": 0.47, "spread_as_percent_of_the_mean_size": 17}}, "explaining_quantities": {"about": "These are for the first supercell, and the charges that came out stable, except those whose energy is only an estimate. Each functional relaxes from the last one's structure, and stops once it's predicted to gain under 8 meV more (16 in r²SCAN, after its first step), so distances may be a few hundredths of an Å off its own minimum, or still the last one's. One k-point can split bonds that should be equal, by as much as 6% for a soft centre in a narrow gap, and so a splitting of that size doesn't show a real distortion. A guest's move off its site may be false too. Orbitals are Kohn–Sham ones at the supercell's one k-point, which misses the band edges, and count from that functional's own valence-band top with no correction for the cell's charge, so they aren't transition levels. The nearest atoms needn't all be bonded.", "host_band_edges_on_r²SCAN+rVV10's_structure_with_the_mean_potentials_aligned": {"r²SCAN+rVV10": {"valence_band_top_eV": 0.0, "conduction_band_bottom_eV": 1.02}, "HSE06": {"valence_band_top_eV": -0.25, "conduction_band_bottom_eV": 1.08}}, "host_static_permittivity_in_r²SCAN_principal_values": [11.1, 11.1, 11.2], "r²SCAN+rVV10": {"moments_and_shares": "within VASP's atomic spheres", "by_charge": {"+2": {"no_atom_moved_in_this_functional": true, "nearest_atoms_Å": {"Al": [2.79, 2.8, 2.81, 2.81], "As": [2.89, 2.9], "Sb": [2.93, 2.95, 2.96, 2.96]}, "largest_move_of_a_host_atom_Å": 0.19, "the_cell's_moment_μB": 0, "highest_filled_orbital": {"eV": -0.42, "percent_on_the_guest": 0}, "lowest_empty_orbital": {"eV": 1.27, "percent_on_the_guest": 30}}, "0": {"nearest_atoms_Å": {"Al": [2.32, 2.65, 2.74], "As": [2.39], "Sb": [2.78]}, "largest_move_of_a_host_atom_Å": 0.85, "the_cell's_moment_μB": 0, "highest_filled_orbital": {"eV": 0.25, "percent_on_the_guest": 23}, "lowest_empty_orbital": {"eV": 1.46, "percent_on_the_guest": 21}}}}, "HSE06": {"moments_and_shares": "Hirshfeld's and Voronoi's, in our DFT code", "by_charge": {"+2": {"nearest_atoms_Å": {"Al": [2.79, 2.79, 2.81, 2.81], "As": [2.89, 2.91], "Sb": [2.93, 2.95, 2.96, 2.96]}, "largest_move_of_a_host_atom_Å": 0.19, "the_cell's_moment_μB": 0, "highest_filled_orbital": {"eV": -0.46, "percent_on_the_guest": 0}, "lowest_empty_orbital": {"eV": 1.63, "percent_on_the_guest": 21}}, "0": {"nearest_atoms_Å": {"Al": [2.32, 2.66, 2.76], "As": [2.39], "Sb": [2.78]}, "largest_move_of_a_host_atom_Å": 0.85, "the_cell's_moment_μB": 0, "highest_filled_orbital": {"eV": 0.28, "percent_on_the_guest": 20}, "lowest_empty_orbital": {"eV": 1.83, "percent_on_the_guest": 12}}}}, "DD-RSH-CAM": {"moments_and_shares": "Hirshfeld's and Voronoi's, in our DFT code", "by_charge": {"+2": {"no_atom_moved_in_this_functional": true, "nearest_atoms_Å": {"Al": [2.79, 2.79, 2.8, 2.81], "As": [2.89, 2.9], "Sb": [2.93, 2.95, 2.96, 2.96]}, "largest_move_of_a_host_atom_Å": 0.19, "the_cell's_moment_μB": 0, "highest_filled_orbital": {"eV": -0.47, "percent_on_the_guest": 0}, "lowest_empty_orbital": {"eV": 1.72, "percent_on_the_guest": 20}}, "0": {"nearest_atoms_Å": {"Al": [2.33, 2.66, 2.76], "As": [2.39], "Sb": [2.78]}, "largest_move_of_a_host_atom_Å": 0.85, "the_cell's_moment_μB": 0, "highest_filled_orbital": {"eV": 0.26, "percent_on_the_guest": 20}, "lowest_empty_orbital": {"eV": 1.91, "percent_on_the_guest": 11}}}}}, "structure": {"host": {"relaxed_in": "r²SCAN+rVV10", "relaxed_by": "our DFT code", "cell": {"a": 4.179, "c": 5.918}, "sites": [["Al", "2g", 0, 0.5, 0.2691], ["Sb", "1a", 0, 0, 0], ["As", "1c", 0.5, 0.5, 0.5]], "starting_structure": "an ordered model of a disordered alloy, made by putting other elements into a structure from the Materials Project or the Crystallography Open Database and relaxing it with the learned potential PET-OMat"}, "defect_in_r²SCAN+rVV10": {"supercell_vectors_Å": [[-4.179, -8.358, -5.918], [4.179, -8.358, 5.918], [-8.358, 4.179, 5.918]], "the_16_nearest_atoms_from_the_guest_by_charge_Å": {"+2": [["Al", -0.05, -2.24, -1.67], ["Al", 0.0, 2.23, -1.68], ["Al", 2.24, -0.01, 1.69], ["Al", -2.25, 0.03, 1.7], ["As", -0.01, -0.01, -2.89], ["As", 0.01, 0.02, 2.9], ["Sb", 2.06, -2.08, 0.0], ["Sb", 2.11, 2.06, -0.02], ["Sb", -2.08, 2.1, 0.0], ["Sb", -2.13, -2.05, 0.02], ["Al", -2.12, -0.01, -4.28], ["Al", 2.1, 0.01, -4.3], ["Al", -0.01, -2.09, 4.3], ["Al", -0.01, 2.13, 4.29], ["Al", 2.05, 4.17, 1.6], ["Al", 4.18, -2.05, -1.6]], "0": [["Al", 1.57, -1.3, 1.12], ["As", 1.25, 1.98, -0.51], ["Al", -0.91, 1.73, -1.79], ["Al", -2.59, -0.39, 0.82], ["Sb", -0.63, -0.49, 2.67], ["Al", -0.69, -2.51, -1.72], ["As", 1.43, -3.07, -0.51], ["Sb", -0.78, -0.44, -3.35], ["As", -2.98, 1.75, -0.41], ["As", -2.8, -2.55, -0.41], ["Al", 3.42, 1.6, -1.68], ["Al", 1.31, 3.81, 1.06], ["Sb", 3.53, -0.51, 2.59], ["Al", -0.68, 1.64, 4.21], ["Sb", -0.8, 3.71, 2.61], ["Sb", 3.36, -0.51, -3.25]]}}}, "notes": {"on all the methods": ["Charges from +4 to 0 were calculated, in a supercell of 48 atoms whose images lie 11.1 Å apart. There, at one mean-value k-point, away from Γ, VASP relaxed 127 defect structures with PBEsol, and then, with r²SCAN+rVV10, the best at each charge that the defect held. A relaxation stops, often at its first step in the second functional, once it is predicted to gain under 4 meV more in the first or 8 meV in the second (16 after its first step), and that gain is counted. One that runs out of steps may have up to 50 meV left. The size correction (after Kumagai and Oba) uses a static permittivity of 11.1 to 11.2 by axis. Of the structures in PBEsol, 72 began from random places, at charges of +2, +1 and 0. An earlier best structure at each such charge was also relaxed further in PBEsol, towards a tolerance of 0.2 meV. Where PBEsol left other forms near the best there, the lowest few were relaxed in r²SCAN+rVV10 too. Last, six in PBEsol began from the best structure of a nearby charge. That stage found no clearly lower state that is counted. Since the first supercell's size can decide between close structures, four more of them, at charges of +2 and 0, were relaxed in r²SCAN+rVV10 in a larger one too. For the charge 0 such a structure lies 0.19 eV (14% of HSE06's gap) below the earlier choice there, and 0.08 eV above it in the first supercell. It takes that one's place in both cells. A structure that was replaced didn't go on to the hybrids, in which it could be the lower.", "No run was made at a negative charge, since the search stops where PBEsol shows no level of the defect's own for more electrons, so such a state isn't ruled out.", "Only its likeliest places and some random ones were calculated, so a lower one may have been missed.", "A guest that takes a host atom's site, and leaves that atom between the others, can count as this defect too, but the search often misses such forms. The values aren't compared with those of the two as separate defects, which may cost less.", "Only the nearest neighbours are listed, so longer bonds may be left out.", "Every value leaves out spin–orbit coupling, which in r²SCAN+rVV10 narrows the host's gap by 0.17 eV (17%).", "The host was relaxed with its symmetry kept. On a coarser k-mesh that both codes took, VASP's gap with the supercell's PAW files differs from our DFT code's in HSE06 by +0.025 eV (+1.9%), and in DD-RSH-CAM by +0.101 eV (+7.2%). The conduction-band bottom is set by our DFT code's gap, so depths below it from VASP's cells would change by as much against VASP's own.", "DD-RSH-CAM's share of exact exchange comes from the electronic permittivity in r²SCAN, and wasn't made self-consistent. Fitted to the screening in the random-phase approximation on r²SCAN's bands, its inverse range is 1.17 Å⁻¹.", "The search can still miss a lower structure. In 91 settled defects of a random sample, twelve further random starting structures at each charge that they held lowered the least energy at some Fermi level by over 0.1 eV in 11, in r²SCAN's first supercell. The median of those falls was 0.4 eV (17% of the gap), and the largest 1.9 eV. Counting unstable charges too, 27 of 424 states fell by over 0.1 eV. This record's search had one more round than was tested there, and how often that still misses a structure wasn't measured.", "To scale any error here, 0.1 eV is 7.5% of this crystal's gap in HSE06. The tests and other runs of ours that the methods' notes cite mostly used earlier builds of the programs."], "on r²SCAN+rVV10": ["Aligned by the mean electrostatic potential, HSE06's valence-band top lies 0.25 eV below r²SCAN+rVV10's, and its conduction-band bottom 0.06 eV above r²SCAN+rVV10's, whose gap is 1.02 eV with the supercell's settings. Unless it is said below, a deep level stays put while those edges move, so its depth changes by that edge's shift.", "With r²SCAN+rVV10, VASP also relaxed the states that are stable or nearly so in a larger supercell, of 96 atoms whose images lie 14.5 Å apart, and corrected them likewise. That changed their energies by −0.01 eV at +2, +0.11 eV at +1 and −0.09 eV at 0. In that cell they and the perfect crystal were last relaxed with four k-points in place of one, which by itself changed their energies by up to 0.05 eV. The results include those changes, while the structures and the relaxation that follows a capture are the first cell's. Any other charge takes the change of the nearest one that was repeated, or of that one's earlier structure where the larger cell chose another. Counting from the valence-band top, and with the structures that the larger cell chose, the first cell alone gave (+2/+1) at 0.80 eV; (+1/0) at 1.11 eV.", "The level (+2/0) takes more than one electron at once, but there the charge +1 lies 0.01 eV higher, so near that a negative U isn't shown.", "At a charge of +2, it has 4 Al at 2.80 Å, 2 As at 2.89 Å and 4 Sb at 2.93 to 2.96 Å. At a charge of 0, it has 3 Al at 2.32 to 2.74 Å, 1 As at 2.39 Å and 1 Sb at 2.78 Å, and one Al atom has moved 0.8 Å away from it.", "At a charge of 0 the defect can capture a hole from the valence-band top, which frees 0.90 eV. The atoms then rearrange, by 19.7 amu^½ Å in mass-weighted distance, and give 0.80 eV to phonons, so the emission peaks at 0.10 eV. An atom moves by 1.5 Å or more, even to the nearest copy of the final structure. Any error in HSE06's gap passes into these energies. So this capture's relaxation probably includes a step from one well to another, which one pair of parabolas doesn't describe, and no phonon energy, Huang–Rhys factor, barrier or width is given. This capture is at the level (+1/0), 0.90 eV above the valence-band top and 0.43 eV below the conduction-band bottom. That isn't among the levels above, since the state at a charge of +1 misses being stable by 0.01 eV where it comes nearest. In that state, with one unpaired electron and 44% of the atoms' spin on one Si, it has 4 Al at 2.72 Å, 4 Sb at 2.93 Å and 2 As at 3.10 Å. By these energies so much of what the capture frees goes to phonons that it would hardly give light, so its peak is only for information. In our tests of an earlier version of this method in GaN, emission peaks were 0.15 to 0.9 eV too low, or 4 to 26% of its gap.", "These numbers aren't settled, and are only for information. With the Fermi level at the valence-band top, the formation energy came out at 2.94 eV at a charge of +4.", "The size correction reaches 1.8 eV in the first supercell, so the energy at a charge of +3 is less sure.", "The chemical potentials rest on energies at 0 K in r²SCAN+rVV10, by our DFT code, of the elements, the host and any competing phases, each relaxed within its symmetry and searched for lower magnetic states in small cells. Those phases were picked from lists of known and predicted crystals by earlier calculations and learned potentials' estimates, so one may have been missed. Unmeasured cells that seem to be only the host with a little of the guest weren't counted."], "on HSE06": ["Our DFT code then relaxed the perfect cell and five of the defect's structures in HSE06, on the same lattice but without dispersion forces. The perfect cell's atoms moved by up to 0.01 Å, which gained 0.01 eV, and the defect's structures were given the same moves beforehand. The valence-band top and the gap of 1.34 eV are HSE06's by our DFT code for the crystal's own cell, whose atoms were relaxed likewise, but on a k-mesh and with its symmetry kept. That widened the gap by 0.01 eV.", "At each structure's end our DFT code searched for a lower electronic state, with the net spin free. The atoms were held in that search, so it can miss a state that is lower only once they have moved. For the states that count it found none more than 0.03 eV lower.", "With r²SCAN+rVV10, VASP also relaxed the states that are stable or nearly so in a larger supercell, of 96 atoms whose images lie 14.5 Å apart, and corrected them likewise. That changed their energies by −0.01 eV at +2, +0.11 eV at +1 and −0.09 eV at 0. In that cell they and the perfect crystal were last relaxed with four k-points in place of one, which by itself changed their energies by up to 0.05 eV. HSE06 wasn't run in that cell, and its energies at those charges are given the same changes. Any other charge takes the change of the nearest one that was repeated, or of that one's earlier structure where the larger cell chose another.", "As the Fermi level rises through the gap, the defect's charge goes from +2 to 0. (+2/0) lies 0.90 eV above the valence-band top and 0.44 eV below the conduction-band bottom. It takes more than one electron at once, but there the charge +1 lies 0.05 eV higher, so near that a negative U isn't shown. No negative state was found to be stable in the gap.", "Counting from the valence-band top, the study from r²SCAN+rVV10's energies, in HSE06's gap of 1.33 eV on r²SCAN's structure, has (+2/0) at 0.92 eV.", "At a charge of +2, it has 4 Al at 2.80 Å, 2 As at 2.90 Å and 4 Sb at 2.93 to 2.96 Å. At a charge of 0, it has 3 Al at 2.32 to 2.76 Å, 1 As at 2.39 Å and 1 Sb at 2.78 Å, and one Al atom has moved 0.8 Å away from it.", "The defect's own relaxation in HSE06 gained 0.01 eV at +4, 0.01 eV at +3, 0.00 eV at +2, 0.00 eV at +1 and 0.01 eV at 0.", "The following capture's numbers are only for information, and aren't settled, since one of its two states isn't counted as stable. At a charge of 0 the defect can capture a hole from the valence-band top, which frees 0.85 eV. The atoms then rearrange, by 19.6 amu^½ Å in mass-weighted distance, and give 0.83 eV to phonons, so the emission peaks at 0.02 eV. An atom moves by 1.5 Å or more, even to the nearest copy of the final structure. Any error in HSE06's gap passes into these energies. So this capture's relaxation probably includes a step from one well to another, which one pair of parabolas doesn't describe, and no phonon energy, Huang–Rhys factor, barrier or width is given. This capture is at the level (+1/0), 0.85 eV above the valence-band top and 0.49 eV below the conduction-band bottom. That isn't among the levels above, since the state at a charge of +1 misses being stable by 0.05 eV where it comes nearest. In that state, with one unpaired electron and 31% of the atoms' spin on one Si, it has 4 Al at 2.72 Å, 4 Sb at 2.93 Å and 2 As at 3.11 Å."], "on DD-RSH-CAM": ["Our DFT code then relaxed the perfect cell and five of the defect's structures in DD-RSH-CAM, on the same lattice but without dispersion forces. The perfect cell's atoms moved by up to 0.01 Å, which gained 0.00 eV, and the defect's structures were given the same moves beforehand. The valence-band top and the gap of 1.42 eV are DD-RSH-CAM's by our DFT code for the crystal's own cell, whose atoms were relaxed likewise, but on a k-mesh and with its symmetry kept. That widened the gap by 0.01 eV. DD-RSH-CAM's share of exact exchange falls from 100% at short range to 11% at long range, which is the inverse of the crystal's electronic permittivity, and is half way between at 0.4 Å.", "At each structure's end our DFT code searched for a lower electronic state, with the net spin free. The atoms were held in that search, so it can miss a state that is lower only once they have moved. For the states that count it found none more than 0.03 eV lower.", "With r²SCAN+rVV10, VASP also relaxed the states that are stable or nearly so in a larger supercell, of 96 atoms whose images lie 14.5 Å apart, and corrected them likewise. That changed their energies by −0.01 eV at +2, +0.11 eV at +1 and −0.09 eV at 0. In that cell they and the perfect crystal were last relaxed with four k-points in place of one, which by itself changed their energies by up to 0.05 eV. DD-RSH-CAM wasn't run in that cell, and its energies at those charges are given the same changes. Any other charge takes the change of the nearest one that was repeated, or of that one's earlier structure where the larger cell chose another.", "As the Fermi level rises through the gap, the defect's charge goes from +2 to 0. (+2/0) lies 0.97 eV above the valence-band top and 0.45 eV below the conduction-band bottom. It takes more than one electron at once, but there the charge +1 lies 0.02 eV higher, so near that a negative U isn't shown. No negative state was found to be stable in the gap.", "Counting from the valence-band top, the study from r²SCAN+rVV10's energies, in HSE06's gap of 1.3 eV, has (+2/0) at 0.92 eV. That puts (+2/0) 0.42 eV below HSE06's conduction-band bottom.", "At a charge of +2, it has 4 Al at 2.80 Å, 2 As at 2.89 Å and 4 Sb at 2.93 to 2.96 Å. At a charge of 0, it has 3 Al at 2.33 to 2.76 Å, 1 As at 2.39 Å and 1 Sb at 2.78 Å, and one Al atom has moved 0.8 Å away from it.", "The defect's own relaxation in DD-RSH-CAM gained 0.01 eV at +4, 0.01 eV at +3, 0.00 eV at +2, 0.00 eV at +1 and 0.01 eV at 0.", "The following capture's numbers are only for information, and aren't settled, since one of its two states isn't counted as stable. At a charge of 0 the defect can capture a hole from the valence-band top, which frees 0.95 eV. The atoms then rearrange, by 19.7 amu^½ Å in mass-weighted distance, and give 0.87 eV to phonons, so the emission peaks at 0.08 eV. An atom moves by 1.5 Å or more, even to the nearest copy of the final structure. Any error in DD-RSH-CAM's gap passes into these energies. So this capture's relaxation probably includes a step from one well to another, which one pair of parabolas doesn't describe, and no phonon energy, Huang–Rhys factor, barrier or width is given. This capture is at the level (+1/0), 0.95 eV above the valence-band top and 0.47 eV below the conduction-band bottom. That isn't among the levels above, since the state at a charge of +1 misses being stable by 0.02 eV where it comes nearest. In that state, with one unpaired electron and 30% of the atoms' spin on one Si, it has 4 Al at 2.72 Å, 4 Sb at 2.93 Å and 2 As at 3.11 Å."]}, "run_times": ["HSE06 single point, with a search for lower states, in our DFT code, 2 runs (48 to 49 atoms): 80 to 138 s each on 8 vCPUs (AMD EPYC).", "HSE06 relaxation, with a search for lower states, in our DFT code, 7 runs (48 to 49 atoms): 55 to 699 s each on 8 vCPUs (AMD EPYC, Intel Xeon).", "HSE06 band edges of the host in our DFT code (4 atoms): 5 s on 16 vCPUs (AMD EPYC).", "HSE06 relaxation of the host's own cell in our DFT code (4 atoms): 9 s on 8 vCPUs (AMD EPYC).", "HSE06 band edges of the host in our DFT code (4 atoms): 7 s on 8 vCPUs (AMD EPYC).", "DD-RSH-CAM single point, with a search for lower states, in our DFT code, 2 runs (48 to 49 atoms): 116 to 504 s each on 8 vCPUs (AMD EPYC, Intel Xeon).", "DD-RSH-CAM relaxation, with a search for lower states, in our DFT code, 7 runs (48 to 49 atoms): 111 to 555 s each on 8 vCPUs (AMD EPYC, Intel Xeon).", "DD-RSH-CAM band edges of the host in our DFT code (4 atoms): 6 s on 16 vCPUs (AMD EPYC).", "DD-RSH-CAM relaxation of the host's own cell in our DFT code (4 atoms): 16 s on 8 vCPUs (Intel Xeon).", "DD-RSH-CAM band edges of the host in our DFT code (4 atoms): 11 s on 8 vCPUs (AMD EPYC).", "HSE06 single point of a reference in our DFT code (2 atoms): 7 s on 8 vCPUs (AMD EPYC).", "r²SCAN+rVV10 single point, with a search for lower states, in our DFT code, 3 runs (48 to 49 atoms): 30 to 86 s each on 8 vCPUs (AMD EPYC, Intel Xeon).", "r²SCAN+rVV10 single point of a reference in our DFT code (2 atoms): 3 s on 8 vCPUs (AMD EPYC).", "G₀W₀ of the host in our DFT code (4 atoms): 9 s on 16 vCPUs (AMD EPYC).", "G₀W₀ of a doped supercell in our DFT code, 2 runs (49 atoms): 44 to 143 s each on 16 vCPUs (AMD EPYC, Intel Xeon)."]}